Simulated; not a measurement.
{"formula": "Na4TlCl5", "space_group": "Immm", "property": "refractive index and optical absorption", "method": {"name": "r²SCAN+rVV10 by independent particles, moved to HSE06's gap, without excitons, local fields, phonons or spin–orbit coupling", "program": "dft", "known_error": "In our tests on 54 crystals with direct gaps over 1.2 eV, it missed the refractive index measured below the gap by 3% on average, while Abbe numbers were about a quarter too high, and absorption near the edge was often only half the measured."}, "notes": ["If p, d or f levels of Tl form a band edge, spin–orbit coupling mixes them, which can brighten a weak or forbidden transition, though not one that parity forbids, and can shrink the spread between polarisations.", "The onsets share the error of HSE06's gap. In our tests on ten halides of Tl or Pb, HSE06 without spin–orbit coupling missed the measured gap by 0.3 eV on average, either way.", "In our tests on five halides of Tl or Pb, HSE06's gap with the coupling was 0.4 to 1.0 eV narrower than the measured one.", "Coordinates of k are in the reciprocal axes of the conventional cell.", "The remaining notes are on the crystal's structure and ground state.", "Without spin–orbit coupling, the gap in r²SCAN+rVV10 of a halide of Tl or Pb is typically about 10% too narrow.", "With spin–orbit coupling a gap in r²SCAN+rVV10 is usually too narrow, so it needn't be nearer the real one than the gap without."], "caution": "Some of these results are doubtful; see the notes after them.", "values": {"refractive_index_at_long_wavelengths": 1.74, "electronic_permittivity": 3.04, "refractive_index_at_589_nm": 1.78, "refractive_index_at_589_nm_by_polarisation": {"along a": 1.76, "along b": 1.82, "along c": 1.77}, "birefringence_at_long_wavelengths": 0.055, "birefringence_at_589_nm": 0.067, "abbe_number": 25, "onset_of_direct_absorption_at_1_per_μm_eV": 3.85, "onset_above_band_gap_eV": 0.04, "onset_of_direct_absorption_at_10_per_μm_eV": 4.46, "direct_absorption_at_589_nm_per_μm": 0, "efficiency_of_an_ideal_solar_cell_0.5_μm_thick_by_direct_absorption_percent": 0.1}, "structure": {"cell": {"a": 3.986, "b": 5.883, "c": 20.561}, "sites": [["Na", "4i", 0, 0, 0.2075], ["Na", "4i", 0, 0, 0.3962], ["Tl", "2a", 0, 0, 0], ["Cl", "2d", 0.5, 0, 0.5], ["Cl", "4j", 0.5, 0, 0.1168], ["Cl", "4j", 0.5, 0, 0.3022]], "relaxed_in": "r²SCAN+rVV10", "starting_structure": "a calculated one from the Alexandria database"}, "ground_state": {"method": "r²SCAN+rVV10", "program": "dft", "energy_above_hull_meV_per_atom": 43, "magnetic_order": "none"}, "notes_on_the_results": {"notes": ["Every transition is moved up by 0.51 eV, which makes the least direct gap 3.83 eV, as in HSE06. That is also its band gap, to within 0.02 eV.", "The transition across r²SCAN+rVV10's least direct gap, at the zone-boundary point k = (0.5, 0.5, 0), is weak: its Kane energy 2|p|²/m is 0.55 eV, as a mean over polarisations (1.6 along a, 0.01 along b and 0.00 along c). The first transition at that point whose mean Kane energy is 1 eV or more lies 1.40 eV higher.", "Some polarisation reaches 1 per μm at 3.83 eV, and at 4.98 eV all of them do, a spread of 1.15 eV. By axis, it is first reached at 3.83 eV along a, 4.37 eV along b and 4.98 eV along c.", "Up to 11 eV, the mean ε₂, smoothed by 0.1 eV, has peaks of 1.5 at 5.2 eV, 2.6 at 7.2 eV and 4.4 at 10.8 eV.", "Spin–orbit coupling, which is left out, narrows the least direct gap by 0.26 eV, and may move the onsets by as much."]}, "run_times": {"this_property": ["HSE06 single point with band energies (10 atoms, 25 k-points, bands at 5 k-points): 6 s on 16 vCPUs (AMD EPYC).", "r²SCAN+rVV10 single point with independent-particle optics (10 atoms, 80 k-points, 40-point k-mesh for the optics, 87 bands, k·p interpolation between the k-points): 48 s on 4 vCPUs (Intel Xeon).", "r²SCAN+rVV10 single point with independent-particle optics (10 atoms, 80 k-points, 1 k-point for the optics, 21 empty bands): 17 s on 4 vCPUs (Intel Xeon).", "Together these used 5.9 vCPU-minutes."]}}